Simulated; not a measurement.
{"material": "amorphous SiO₂/largely crystalline HfO₂ with an oxide layer of 75% Ce and 25% Lu", "family": "dipole layers between amorphous silica and largely crystalline hafnia", "design": {"dopant": "Lu", "codopant": "Ce", "share": 75}, "added_cations_1e14_per_cm2": {"Ce": 5.44, "Lu": 1.81}, "method": "Learned potentials made this structure. NEP89 quenched the two films, and PET-MAD relaxed them, and then, with every mass set to 25 u, melted the middle of the stack at 5000 K, held it at 3200 K for 4.5 ps, cooled it to 1400 K in 9 ps and then to 100 K, and relaxed it. r²SCAN at 500 eV (PAW, Γ point, dipole correction) then relaxed it for up to 12 steps, towards 0.12 eV/Å. Atoms tagged 0 stayed where the potentials put them, and those tagged 2 moved as one body. The undoped stacks' and crystalline oxides' values were calculated beforehand in the DFT code, with the same PAW files. A threshold shift is the vacuum step of a blank, which is the same stack with a layer of HfO₂, less this stack's.", "check_against_measurements": "This method missed its check: for six elements, differences between mean shifts were 0.32 V off, where 0.25 was allowed and predicting no change gives 0.44. That supports a large change's direction, and not its size. The other quantities are unchecked. No measured shift was compared for Ce. No measured shift was compared for Lu.", "limits": "There is no silicon channel, gate metal or fixed charge, and the layer was put at the interface by hand. The potentials have no explicit long-range electrostatics. PET-MAD's energies favour large dipoles more than r²SCAN's do, so it probably exaggerates differences between layers. The slab's free faces can set its gap. The melt's height is fixed by an assumed volume for each oxide, which the added thickness mostly repeats.", "note": "This is one small glass. Its step scatters from glass to glass by 0.6 to 1.2 V, depending on the layer, so only the mean of many is a prediction. A state's shares are as the DFT code divides it among the atoms, and another division would give other shares.", "zero_of_the_shifts": "The blank only adds HfO₂ to HfO₂, which should shift nothing, yet its vacuum step lies 0.26 ± 0.05 V from that of the stack with no layer, for an unknown cause. So the zero of these shifts is unsure by about that much, and those from the blank were mostly more negative than the measured ones.", "threshold_shift_of_all_cells_V": {"mean": -0.427, "standard_error": 0.062, "cells": 127, "mean_from_the_stack_with_no_layer": -0.159}, "r2SCAN": {"vacuum_step_hafnia_less_silica_eV": -1.284, "slab_gap_eV": 1.287, "highest_filled_state_shares": {"O": 0.93, "Si": 0.0, "Hf": 0.06, "Ce": 0.01, "Lu": 0.0}, "lowest_empty_state_shares": {"O": 0.03, "Si": 0.0, "Hf": 0.0, "Ce": 0.96, "Lu": 0.0}, "threshold_shift_V": -0.006, "largest_force_left_eV_per_angstrom": 0.096, "dopants": {"Ce": {"effective_coordination_number": 4.98, "oxygen_bond_angstrom": 2.217, "share_of_its_oxygens_on_Si": 0.33, "share_of_its_oxygens_on_Hf": 0.59}, "Lu": {"effective_coordination_number": 5.57, "oxygen_bond_angstrom": 2.227, "share_of_its_oxygens_on_Si": 0.55, "share_of_its_oxygens_on_Hf": 0.27}}, "Si_O_Si_bridges": 40, "oxygens_on_one_Si": 16, "O_O_bonds": 0}, "structure_from_the_learned_potentials": {"cell_angstrom": [10.5, 10.5, 29.0], "elements": "O O O Si O Si Si Si Si O O O Si O O Si O O Si O Si O O Si O Si O Si O Si O O O O O Si O O Si O Si O O O O O O Si O O O O O O O Si O Si Si Si Si O Si O O O O O Si O O O O Hf O Hf Hf O O O O O O O O O Hf Hf O O O Hf O Hf O O O O Hf O Hf O O O Hf O Hf Hf O O O O Hf Hf Hf O Hf Hf O Hf O O O Hf Hf Hf O O O Hf O Hf O O O O O O O O Hf O O O O O O Ce O Ce O Ce Ce Lu O O O Ce O O O Ce O O O O Lu", "tags": "10100111100101111100001100001000111111010101001000010001111010110101010022122122122221112121112222212211211121221221111211112212122111212111122211111111111111111111111", "positions_angstrom": [[0.518, 2.557, 15.505], [8.64, 5.703, 7.365], [2.416, 9.916, 8.864], [5.654, 4.928, 6.555], [6.681, 10.021, 8.665], [6.088, 0.993, 8.962], [2.12, 6.488, 13.249], [0.119, 3.775, 16.517], [1.667, 4.841, 9.092], [6.353, 4.644, 8.002], [8.553, 8.902, 7.247], [6.49, 1.232, 13.651], [1.719, 0.686, 8.346], [6.993, 3.429, 11.895], [9.677, 7.983, 11.673], [7.941, 3.017, 10.672], [6.005, 8.861, 11.367], [9.403, 2.359, 10.943], [2.967, 1.622, 5.777], [2.766, 3.223, 5.466], [8.082, 9.222, 8.744], [2.188, 3.916, 7.835], [1.124, 8.041, 9.925], [0.516, 2.53, 10.722], [8.873, 7.211, 5.218], [7.969, 4.474, 8.212], [9.904, 9.843, 5.206], [2.728, 4.519, 6.42], [7.75, 4.229, 14.427], [0.227, 0.651, 5.747], [0.451, 7.987, 6.588], [4.494, 1.259, 5.284], [1.079, 3.65, 17.882], [9.391, 9.668, 9.608], [8.26, 4.363, 9.772], [2.53, 8.382, 9.187], [1.205, 1.59, 9.58], [4.485, 4.462, 11.989], [8.563, 2.838, 5.824], [4.926, 0.577, 10.065], [8.208, 5.837, 5.794], [7.103, 1.958, 9.744], [2.876, 1.287, 7.371], [3.903, 10.298, 12.209], [8.455, 3.114, 7.438], [5.592, 3.574, 5.69], [3.219, 6.76, 12.09], [9.53, 8.482, 6.034], [0.432, 0.506, 7.363], [6.58, 5.996, 5.747], [1.726, 0.815, 5.085], [3.841, 8.481, 10.123], [4.114, 5.325, 6.681], [0.811, 6.047, 8.374], [7.326, 1.817, 5.409], [6.626, 7.415, 10.874], [1.227, 2.377, 12.168], [4.653, 9.647, 10.925], [4.028, 5.729, 11.08], [1.43, 6.865, 7.122], [4.045, 6.132, 15.533], [1.761, 5.754, 5.971], [10.463, 8.958, 10.653], [0.738, 4.036, 10.113], [8.563, 4.352, 5.138], [2.89, 5.608, 14.431], [5.712, 1.647, 7.522], [2.988, 5.405, 9.87], [5.797, 2.002, 5.952], [0.765, 10.084, 11.468], [2.737, 7.598, 7.752], [9.898, 2.016, 5.443], [8.207, 3.04, 22.102], [9.681, 10.039, 23.486], [1.131, 0.93, 17.725], [9.682, 3.039, 23.486], [1.843, 8.289, 22.383], [6.867, 3.091, 18.325], [0.476, 4.787, 23.854], [2.956, 6.539, 22.099], [8.287, 1.392, 16.323], [5.677, 6.541, 21.905], [8.535, 1.29, 23.915], [3.284, 4.789, 23.913], [8.205, 6.542, 22.102], [4.394, 4.875, 19.723], [5.335, 2.854, 19.783], [2.909, 8.266, 17.968], [0.476, 8.29, 23.857], [6.907, 4.812, 20.287], [5.676, 10.039, 21.905], [5.24, 10.019, 19.756], [1.48, 1.42, 20.306], [0.344, 6.594, 19.722], [0.43, 3.038, 21.898], [5.724, 1.289, 23.862], [2.958, 3.039, 22.098], [8.536, 8.291, 23.915], [4.43, 3.038, 23.489], [4.338, 1.196, 20.183], [7.094, 1.29, 22.39], [3.283, 1.29, 23.912], [9.153, 9.943, 18.036], [9.257, 7.477, 15.028], [7.095, 4.79, 22.388], [9.555, 8.225, 20.027], [5.623, 6.477, 19.867], [2.898, 4.621, 18.394], [0.427, 10.038, 21.899], [9.424, 1.74, 19.35], [0.428, 6.54, 21.9], [8.537, 4.792, 23.914], [8.105, 8.282, 18.681], [7.092, 8.291, 22.392], [1.846, 4.788, 22.383], [3.772, 2.814, 18.323], [6.913, 2.399, 15.16], [6.304, 4.967, 13.319], [3.918, 5.067, 16.745], [4.427, 10.039, 23.489], [1.77, 6.409, 18.157], [3.13, 1.978, 13.988], [1.659, 4.766, 20.221], [8.076, 4.82, 18.534], [1.844, 1.29, 22.382], [9.681, 6.54, 23.486], [6.818, 8.252, 20.291], [5.725, 4.789, 23.859], [9.617, 4.782, 19.807], [4.428, 6.538, 23.489], [5.68, 3.038, 21.904], [7.799, 1.155, 18.288], [5.328, 3.434, 14.257], [9.134, 3.91, 17.093], [3.283, 8.289, 23.911], [1.679, 8.254, 20.104], [0.476, 1.29, 23.854], [5.432, 1.579, 16.332], [6.671, 9.899, 18.313], [6.801, 1.238, 20.173], [0.347, 3.046, 19.804], [2.955, 10.04, 22.099], [8.204, 10.04, 22.102], [5.724, 8.289, 23.864], [2.191, 10.441, 15.43], [0.955, 5.411, 12.81], [7.288, 6.575, 12.16], [3.43, 1.288, 16.682], [9.48, 6.7, 18.007], [0.449, 10.15, 19.496], [0.562, 5.043, 15.617], [4.86, 2.048, 12.674], [9.476, 6.661, 13.249], [1.627, 3.569, 13.895], [6.916, 6.529, 18.282], [10.386, 10.464, 14.122], [3.56, 7.541, 16.229], [10.474, 0.279, 16.117], [1.353, 7.763, 13.86], [7.564, 7.829, 9.584], [1.038, 8.814, 17.414], [1.82, 10.395, 13.266], [4.354, 7.977, 19.435], [5.391, 6.402, 10.489], [5.398, 6.185, 14.672], [3.771, 10.081, 18.119], [0.372, 7.054, 16.334]]}, "structure_after_r2SCAN": {"cell_angstrom": [10.5, 10.5, 29.0], "elements": "O O O Si O Si Si Si Si O O O Si O O Si O O Si O Si O O Si O Si O Si O Si O O O O O Si O O Si O Si O O O O O O Si O O O O O O O Si O Si Si Si Si O Si O O O O O Si O O O O Hf O Hf Hf O O O O O O O O O Hf Hf O O O Hf O Hf O O O O Hf O Hf O O O Hf O Hf Hf O O O O Hf Hf Hf O Hf Hf O Hf O O O Hf Hf Hf O O O Hf O Hf O O O O O O O O Hf O O O O O O Ce O Ce O Ce Ce Lu O O O Ce O O O Ce O O O O Lu", "tags": "10100111100101111100001100001000111111010101001000010001111010110101010022122122122221112121112222212211211121221221111211112212122111212111122211111111111111111111111", "positions_angstrom": [[0.738, 2.564, 15.302], [8.64, 5.703, 7.365], [2.396, 9.913, 8.872], [5.654, 4.928, 6.555], [6.681, 10.021, 8.665], [6.09, 0.992, 8.945], [2.189, 6.534, 13.175], [0.33, 3.772, 16.322], [1.681, 4.857, 9.082], [6.353, 4.644, 8.002], [8.553, 8.902, 7.247], [6.664, 1.313, 13.549], [1.719, 0.686, 8.346], [7.042, 3.488, 11.852], [9.722, 8.056, 11.674], [7.97, 3.019, 10.636], [6.046, 8.88, 11.33], [9.415, 2.336, 10.898], [2.967, 1.622, 5.777], [2.766, 3.223, 5.466], [8.082, 9.222, 8.744], [2.188, 3.916, 7.835], [1.148, 8.009, 9.925], [0.518, 2.551, 10.672], [8.873, 7.211, 5.218], [7.969, 4.474, 8.212], [9.904, 9.843, 5.206], [2.728, 4.519, 6.42], [7.848, 4.344, 14.364], [0.227, 0.651, 5.747], [0.451, 7.987, 6.588], [4.494, 1.259, 5.284], [1.335, 3.663, 17.64], [9.402, 9.675, 9.582], [8.293, 4.368, 9.761], [2.542, 8.38, 9.178], [1.238, 1.635, 9.55], [4.476, 4.481, 11.948], [8.563, 2.838, 5.824], [4.918, 0.58, 10.024], [8.208, 5.837, 5.794], [7.075, 1.964, 9.765], [2.876, 1.287, 7.371], [3.986, 10.321, 12.182], [8.455, 3.114, 7.438], [5.592, 3.574, 5.69], [3.284, 6.842, 12.029], [9.53, 8.482, 6.034], [0.432, 0.506, 7.363], [6.58, 5.996, 5.747], [1.726, 0.815, 5.085], [3.876, 8.493, 10.08], [4.114, 5.325, 6.681], [0.811, 6.047, 8.374], [7.326, 1.817, 5.409], [6.673, 7.433, 10.85], [1.238, 2.395, 12.11], [4.685, 9.65, 10.889], [4.06, 5.76, 11.043], [1.43, 6.865, 7.122], [4.182, 6.209, 15.397], [1.761, 5.754, 5.971], [10.5, 8.982, 10.605], [0.74, 4.062, 10.101], [8.563, 4.352, 5.138], [3.009, 5.655, 14.326], [5.712, 1.647, 7.522], [3.011, 5.433, 9.844], [5.797, 2.002, 5.952], [0.846, 10.131, 11.316], [2.737, 7.598, 7.752], [9.898, 2.016, 5.443], [8.477, 3.022, 21.855], [9.951, 10.021, 23.24], [1.312, 0.971, 17.529], [9.952, 3.021, 23.24], [2.113, 8.271, 22.137], [7.07, 3.087, 18.059], [0.746, 4.769, 23.608], [3.226, 6.521, 21.852], [8.443, 1.374, 16.115], [5.947, 6.523, 21.658], [8.805, 1.272, 23.668], [3.554, 4.771, 23.666], [8.475, 6.524, 21.856], [4.648, 4.884, 19.525], [5.574, 2.87, 19.548], [3.095, 8.27, 17.904], [0.746, 8.272, 23.611], [7.174, 4.803, 20.031], [5.946, 10.021, 21.659], [5.483, 10.015, 19.538], [1.739, 1.402, 20.066], [0.553, 6.545, 19.489], [0.7, 3.02, 21.652], [5.994, 1.271, 23.615], [3.228, 3.021, 21.852], [8.806, 8.273, 23.669], [4.7, 3.02, 23.242], [4.605, 1.203, 19.943], [7.364, 1.272, 22.144], [3.553, 1.272, 23.665], [9.36, 9.959, 17.828], [9.418, 7.57, 15.032], [7.365, 4.772, 22.142], [9.803, 8.202, 19.773], [5.891, 6.471, 19.626], [3.141, 4.632, 18.218], [0.697, 10.02, 21.653], [9.658, 1.726, 19.151], [0.698, 6.522, 21.653], [8.807, 4.774, 23.668], [8.355, 8.258, 18.418], [7.362, 8.273, 22.145], [2.116, 4.77, 22.137], [3.968, 2.83, 18.132], [7.023, 2.452, 15.097], [6.402, 5.02, 13.253], [4.176, 5.126, 16.591], [4.697, 10.021, 23.243], [1.98, 6.393, 17.948], [3.257, 2.066, 13.803], [1.906, 4.744, 19.991], [8.327, 4.828, 18.289], [2.114, 1.272, 22.136], [9.951, 6.522, 23.24], [7.103, 8.217, 20.041], [5.995, 4.771, 23.612], [9.868, 4.747, 19.57], [4.698, 6.52, 23.242], [5.95, 3.02, 21.658], [8.019, 1.147, 18.102], [5.443, 3.477, 14.164], [9.35, 3.8, 16.91], [3.553, 8.271, 23.664], [1.94, 8.235, 19.863], [0.746, 1.272, 23.608], [5.553, 1.581, 16.185], [6.887, 9.891, 18.087], [7.051, 1.236, 19.948], [0.604, 3.009, 19.554], [3.225, 10.022, 21.853], [8.474, 10.022, 21.856], [5.994, 8.271, 23.618], [2.289, 10.5, 15.222], [1.043, 5.482, 12.678], [7.381, 6.626, 12.119], [3.519, 1.274, 16.543], [9.719, 6.645, 17.788], [0.672, 10.137, 19.281], [0.676, 5.067, 15.424], [5.028, 2.09, 12.554], [9.544, 6.737, 13.247], [1.79, 3.666, 13.741], [7.146, 6.52, 18.016], [10.456, 10.502, 13.932], [3.619, 7.583, 16.081], [10.563, 0.289, 15.922], [1.39, 7.73, 13.896], [7.592, 7.819, 9.555], [1.236, 8.859, 17.295], [1.891, 10.649, 13.083], [4.613, 7.974, 19.261], [5.444, 6.41, 10.479], [5.516, 6.319, 14.522], [3.935, 10.081, 17.964], [0.727, 7.117, 16.105]]}, "run_times": ["melt and quench of 2 cells with the learned potential PET-MAD, 64 runs (167 atoms): 2,022 to 11,481 s each on 4 vCPUs (AMD EPYC, Intel Xeon).", "r²SCAN relaxation, 128 runs (167 atoms): 419 to 11,751 s each on 16 vCPUs (AMD EPYC, Intel Xeon).", "HSE06 single point, 4 runs (167 atoms): 603 to 1,278 s each on 16 vCPUs (AMD EPYC, Intel Xeon)."]}